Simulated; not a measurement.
{"formula": "La4Sb3S", "space_group": "P2/c", "property": "electric field gradients and quadrupole couplings", "method": {"name": "r²SCAN+rVV10", "program": "dft", "known_error": "In our tests on 74 crystals, 83 quadrupole couplings of various elements lay typically 10% from the measured ones, and within 25% four times in five, though small ones can be far off."}, "notes": ["The gradients are for atoms at rest. Vzz is the tensor's principal value of largest size. A coupling is the size of eQVzz/h, for the isotope's tabulated quadrupole moment Q (Stone, IAEA, INDC(NDS)-0833, 2021). A site's number counts its element's sites in the structure's order.", "Spin–orbit coupling is left out, which can move the gradients at and beside Sb. In our tests it moved some heavy elements' by next to nothing, and Bi's in Bi₂Se₃ by over half."], "caution": "Some of these results are doubtful; see the notes after them.", "structure": {"cell": {"a": 7.802, "b": 9.027, "c": 7.811, "beta": 109.43}, "sites": [["La", "4g", 0.2542, 0.131, 0.0064], ["La", "4g", 0.2607, 0.381, 0.4985], ["Sb", "2e", 0, 0.1265, 0.25], ["Sb", "2e", 0, 0.6236, 0.25], ["Sb", "2f", 0.5, 0.8731, 0.25], ["S", "2f", 0.5, 0.3782, 0.25]], "relaxed_in": "r²SCAN+rVV10", "starting_structure": "a calculated one from the Alexandria database"}, "values": {"sites": {"La1": {"Vzz_1e21_V_per_m2": 6.08, "asymmetry": 0.26, "isotope": "139La", "quadrupole_coupling_size_MHz": 30.3, "highest_NQR_line_MHz": 6.44}, "La2": {"Vzz_1e21_V_per_m2": -5.82, "asymmetry": 0.29, "isotope": "139La", "quadrupole_coupling_size_MHz": 29.0, "highest_NQR_line_MHz": 6.16}, "Sb1": {"Vzz_1e21_V_per_m2": -1.85, "asymmetry": 0.33, "Vzz_axis": "at 13° to its shortest bond (to La)", "isotope": "121Sb", "quadrupole_coupling_size_MHz": 24.3, "highest_NQR_line_MHz": 7.15}, "Sb2": {"Vzz_1e21_V_per_m2": 2.02, "asymmetry": 0.73, "Vzz_axis": "at 70° to its shortest bond (to La)", "isotope": "121Sb", "quadrupole_coupling_size_MHz": 26.6, "highest_NQR_line_MHz": 7.35}, "Sb3": {"Vzz_1e21_V_per_m2": -1.35, "asymmetry": 0.31, "Vzz_axis": "at 52° to its shortest bond (to La)", "isotope": "121Sb", "quadrupole_coupling_size_MHz": 17.7, "highest_NQR_line_MHz": 5.2}, "S": {"Vzz_1e21_V_per_m2": 0.49, "asymmetry": 0.91, "isotope": "33S", "quadrupole_coupling_size_MHz": 0.826, "highest_NQR_line_MHz": 0.467}}}, "ground_state": {"method": "r²SCAN+rVV10", "program": "dft", "energy_above_hull_meV_per_atom": 29, "magnetic_order": "none"}, "notes_on_the_results": {"notes": ["By Löwdin's projections, Sb1's p orbital along the axis of Vzz holds 1.29 electrons, and the two across it 1.30 each on average; Sb2's p orbital along the axis of Vzz holds 1.30 electrons, and the two across it 1.29 each on average; Sb3's p orbital along the axis of Vzz holds 1.29 electrons, and the two across it 1.29 each on average. These counts move charge from anions to cations, so they compare only between sites with like neighbours, and to about 0.03 electron. In our tests an imbalance of under 0.2 electron followed the gradient poorly.", "At La1, La2 and S, a coarser mesh of k-points may change the gradient by up to a quarter, or by 0.04 × 10²¹ V/m² where it is small.", "Where the asymmetry is near 1, Vzz's sign and axis say little."]}, "run_times": {"this_property": ["r²SCAN+rVV10 single point with electric field gradients, 2 runs (16 atoms): 22 s (192 k-points) and 41 s (384 k-points) on 16 vCPUs (AMD EPYC).", "r²SCAN+rVV10 single point (16 atoms, 192 k-points): 39 s on 16 vCPUs (AMD EPYC).", "Together these used 27 vCPU-minutes."]}}